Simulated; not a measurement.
{"formula": "Ca2PdF6", "space_group": "Cmce", "property": "large polarons", "method": {"name": "r²SCAN, by Fröhlich's model and Feynman's solution of it, from the band masses, the Born charges and the vibrations at Γ", "program": "dft", "known_error": "In our tests on six simple semiconductors and halides, the electrons' coupling lay within 20% of the value that follows from measurements in five (listed by Devreese, arXiv:cond-mat/0004497) and was half of it in CuCl (whose measured phonon we took from memory), and holes, edges of d or f bands and compounds of Pb, Bi or Po weren't tested."}, "notes": ["Masses are in electron masses, at the polar phonons' energy from each band edge, and α is the Fröhlich coupling. The model leaves out short-range forces, which can trap a carrier whatever its α.", "Here k is in the reciprocal vectors of the cell that is given.", "The remaining notes are on the crystal's structure and ground state.", "In our tests on compounds of Rh, Ir, Pd, Pt or Au with oxygen or a halogen, the gap in r²SCAN was typically 30 to 50% narrower than HSE06's, which may itself be too wide."], "values": {"electron_frohlich_coupling": 17.2, "electron_polaron_binding_meV": null, "electron_polaron_mass_m_e": null, "hole_frohlich_coupling": null, "hole_polaron_binding_meV": null, "hole_polaron_mass_m_e": null, "mean_longitudinal_polar_phonon_meV": 52}, "structure": {"cell": {"a": 16.101, "b": 5.49, "c": 5.481}, "sites": [["Ca", "8d", 0.3332, 0, 0], ["Pd", "4a", 0, 0, 0], ["F", "8e", 0.25, 0.2357, 0.25], ["F", "16g", 0.0902, 0.1743, 0.8245]], "relaxed_in": "r²SCAN", "starting_structure": "a guess, made by putting other elements into another crystal's structure, and relaxing or resizing it with learned potentials"}, "ground_state": {"method": "r²SCAN", "program": "dft", "energy_above_hull_meV_per_atom": 10, "magnetic_order": "none"}, "notes_on_the_results": {"notes": ["ε∞ is 2.53 and ε₀ is 6.67, and 1/ε∞ − 1/ε₀, as a mean over directions, is 0.245. The longitudinal polar modes that screen most lie between 31 and 70 meV.", "Electrons, at a point near k = (0, 0.52, 0.08): the conductivity mass is 12, and α uses ⟨√m⟩² = 18. Summed over the polar modes, α is 17.17, and with a mean phonon of 52 meV the length √(ħ/2mω) is 2.0 Å. The polaron is bound by 1770 meV, and its mass is 66000. With the band's anisotropy, the coupling is taken to add to the polaron's mass as α = 23.56 would in a round band. By direction and band, the masses run from about 4.9 to 95 or more, so one mass stands for them only roughly. The polaron's binding and mass count as no value, since so strongly coupled a carrier may well trap itself and hop, which a large polaron's model doesn't describe.", "Holes, at Γ: the conductivity mass is 23, and α uses ⟨√m⟩² = 34, over 2 bands. Summed over the polar modes, α is 23.23, and with a mean phonon of 52 meV the length √(ħ/2mω) is 1.5 Å. The polaron is bound by 3150 meV, and its mass is 100000. The bands' mixing, which is left out, would make the polaron heavier. By direction and band, the masses run from about 21 to 77 or more, so one mass stands for them only roughly. The polaron's binding and mass are unsure, since so strongly coupled a carrier may well trap itself and hop, which a large polaron's model doesn't describe. None of these numbers for the holes counts as a value, since their band is so far from a parabola that the fitted conductivity mass may be far too light, and since in r²SCAN another valley at the zone-boundary point k = (1, 0, 0), or a flat stretch of the band, lies within 0.05 eV of their edge, and the model leaves that out."]}, "run_times": {"this_property": ["r²SCAN DFPT Γ-point phonons, permittivity and Born charges with their ground state (18 atoms, 75 k-points, further k-points of its own for the field's response): 47 s on 16 vCPUs (AMD EPYC).", "r²SCAN single point with band energies, 2 runs (18 atoms, 36 k-points): 8 s (bands at 56 k-points) and 13 s (bands at 204 k-points) on 16 vCPUs (AMD EPYC).", "r²SCAN single point with band energies, 3 runs (18 atoms, 36 k-points): from 10 s (bands at 1 k-point) to 12 s (bands at 11 k-points) on 4 vCPUs (AMD EPYC), summing to 32 s.", "Together these used 20 vCPU-minutes."]}}